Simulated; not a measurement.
{"formula": "Rb2CuZn3F12", "space_group": "P2_1/m", "property": "Bader charges", "method": {"name": "r²SCAN, with Bader's analysis of the density", "program": "our DFT code", "known_error": "In our tests on over 100 crystals, our DFT code's and VASP's mean charges of an element differed by 0.01 e in the median, and by about 0.3 e at most, in perchlorates, where our DFT code's match a calculation with all the electrons."}, "notes": ["A Bader charge is not an oxidation state: in a salt it's usually smaller, and in an alloy it also counts how the atoms share the space.", "Our own script averages the atoms' charges, and gives any maximum of the density on a bond between two like atoms of a non-metal or metalloid to those atoms.", "Electrons between the atoms, as in an electride, count as an atom's unless the density has a maximum there.", "The remaining notes are on the crystal's structure and ground state.", "Without a U, r²SCAN can turn an insulating oxide or halide with moments into a metal.", "r²SCAN can give a metal moments that are too large, or that the real one lacks, and can choose the wrong order."], "structure": {"cell": {"a": 7.189, "b": 7.174, "c": 10.109, "beta": 91.42}, "sites": [["Rb", "2e", 0.0065, 0.25, 0.6277], ["Rb", "2e", 0.5141, 0.25, 0.8723], ["Cu", "2e", 0.7124, 0.25, 0.2298], ["Zn", "2a", 0, 0, 0], ["Zn", "2d", 0.5, 0, 0.5], ["Zn", "2e", 0.2201, 0.25, 0.2659], ["F", "2e", 0.0411, 0.25, 0.9362], ["F", "2e", 0.4643, 0.25, 0.1667], ["F", "2e", 0.5306, 0.25, 0.5716], ["F", "2e", 0.9491, 0.25, 0.3138], ["F", "4f", 0.163, 0.0351, 0.1517], ["F", "4f", 0.2335, 0.5673, 0.8969], ["F", "4f", 0.2669, 0.0638, 0.404], ["F", "4f", 0.3463, 0.5519, 0.6566]], "relaxed_in": "r²SCAN", "starting_structure": "a calculated one from the Alexandria database"}, "values": {"mean_charges_e": {"Rb": 0.94, "Cu": 1.76, "Zn": 1.62, "F": -0.71}, "mean_basin_volumes_Å3": {"Rb": 28.8, "Cu": 6.9, "Zn": 7.9, "F": 14.3}}, "ground_state": {"method": "r²SCAN", "program": "our DFT code", "energy_above_hull_meV_per_atom": 0, "magnetic_order": "ferromagnetic"}, "notes_on_the_results": {"notes": ["The remaining notes are on the crystal's structure and ground state.", "The crystal's relaxation began in space group R-3m with 18 atoms in the primitive cell, and didn't keep that symmetry.", "The ground state's Fermi level lies about 0.5 eV below a gap of about 1.0 eV, with 2 holes between them for every 36 atoms."]}, "run_times": {"this_property": ["Our DFT code, r²SCAN single point with Bader charges (72 atoms, 128 k-points, spin-polarised): 37 min on 16 vCPUs (Intel Xeon)."]}}